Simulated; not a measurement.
{"formula": "Nb10Si6C", "space_group": "P-31m", "property": "shifts of the vibrations at Γ with pressure", "method": {"name": "harmonic modes at Γ, from force constants by perturbation theory in r²SCAN, in cells with 2% less and more volume, with the shape and atoms relaxed", "program": "The DFT code, with our own scripts for the modes and their slopes", "known_error": "In our only test on a metal, Sb, the slope was nearly twice the measured one, while in 14 insulators without moments, half of 62 measured slopes, all under 10 cm⁻¹ per GPa, were met within 0.4."}, "notes": ["A Grüneisen parameter is −d ln ν/d ln V, and a slope is that times the frequency over the bulk modulus, both at zero pressure and 0 K.", "In our tests, two codes' Grüneisen parameters differed by up to 0.15 for lines above 170 cm⁻¹, and mostly by up to 0.4 for those from 90 to 150, and none under 90 was compared. For a line near 90 cm⁻¹ that pressure softens fast, they were −5.9 and −4.4.", "In our tests on 20 non-magnetic metals in r²SCAN, 1.5 times the k-points along each axis changed the highest line's Grüneisen parameter by 3% or less in 18, and by 10 and 14% in the other two.", "The k-points can move a metal's low modes far: in our tests a denser mesh raised one by half in one metal, and made a large imaginary one real in another."], "caution": "Some of these results are doubtful; see the notes after them.", "values": {"highest_mode_slope_cm-1_per_GPa": 3.5, "highest_mode_gruneisen_parameter": 1.29, "least_gruneisen_parameter_of_modes_from_50_cm-1": 0.8, "modes": [{"frequency_cm-1": 120, "symmetry": "Eg", "allowed_in": "Raman", "gruneisen_parameter": 0.8, "slope_cm-1_per_GPa": 0.5, "kinetic_energy_and_motion": "Nb 55%, Si 45%"}, {"frequency_cm-1": 144, "symmetry": "A2u", "allowed_in": "infrared", "gruneisen_parameter": 2.0, "slope_cm-1_per_GPa": 1.4, "kinetic_energy_and_motion": "Nb 91%"}, {"frequency_cm-1": 150, "symmetry": "Eg", "allowed_in": "Raman", "gruneisen_parameter": 1.5, "slope_cm-1_per_GPa": 1.1, "kinetic_energy_and_motion": "Nb 93%; turns Nb₆C groups"}, {"frequency_cm-1": 152, "symmetry": "A2g", "allowed_in": "neither Raman nor infrared", "gruneisen_parameter": 1.8, "slope_cm-1_per_GPa": 1.3, "kinetic_energy_and_motion": "Nb 100%"}, {"frequency_cm-1": 156, "symmetry": "Eu", "allowed_in": "infrared", "gruneisen_parameter": 2.0, "slope_cm-1_per_GPa": 1.5, "kinetic_energy_and_motion": "Nb 93%; bends Nb₆C groups"}, {"frequency_cm-1": 165, "symmetry": "Eg", "allowed_in": "Raman", "gruneisen_parameter": 1.5, "slope_cm-1_per_GPa": 1.1, "kinetic_energy_and_motion": "Nb 89%"}, {"frequency_cm-1": 170, "symmetry": "A2g", "allowed_in": "neither Raman nor infrared", "gruneisen_parameter": 1.71, "slope_cm-1_per_GPa": 1.4, "kinetic_energy_and_motion": "Nb 94%; turns Nb₆C groups"}, {"frequency_cm-1": 176, "symmetry": "Eu", "allowed_in": "infrared", "gruneisen_parameter": 1.57, "slope_cm-1_per_GPa": 1.3, "kinetic_energy_and_motion": "Nb 91%"}, {"frequency_cm-1": 177, "symmetry": "A1g", "allowed_in": "Raman", "gruneisen_parameter": 1.95, "slope_cm-1_per_GPa": 1.6, "kinetic_energy_and_motion": "Nb 94%; bends Nb₆C groups"}, {"frequency_cm-1": 177, "symmetry": "A2u", "allowed_in": "infrared", "gruneisen_parameter": 1.53, "slope_cm-1_per_GPa": 1.3, "kinetic_energy_and_motion": "Nb 92%; bends Nb₆C groups"}, {"frequency_cm-1": 182, "symmetry": "Eg", "allowed_in": "Raman", "gruneisen_parameter": 2.17, "slope_cm-1_per_GPa": 1.9, "kinetic_energy_and_motion": "Nb 98%; stretches Nb–C antisymmetrically"}, {"frequency_cm-1": 201, "symmetry": "Eu", "allowed_in": "infrared", "gruneisen_parameter": 1.44, "slope_cm-1_per_GPa": 1.4, "kinetic_energy_and_motion": "Nb 85%, Si 15%"}, {"frequency_cm-1": 206, "symmetry": "A1u", "allowed_in": "neither Raman nor infrared", "gruneisen_parameter": 1.62, "slope_cm-1_per_GPa": 1.6, "kinetic_energy_and_motion": "Nb 96%; bends Nb₆C groups"}, {"frequency_cm-1": 211, "symmetry": "Eu", "allowed_in": "infrared", "gruneisen_parameter": 1.56, "slope_cm-1_per_GPa": 1.6, "kinetic_energy_and_motion": "Nb 97%; bends Nb₆C groups"}, {"frequency_cm-1": 220, "symmetry": "Eg", "allowed_in": "Raman", "gruneisen_parameter": 1.74, "slope_cm-1_per_GPa": 1.8, "kinetic_energy_and_motion": "Nb 96%"}, {"frequency_cm-1": 223, "symmetry": "A1g", "allowed_in": "Raman", "gruneisen_parameter": 1.71, "slope_cm-1_per_GPa": 1.8, "kinetic_energy_and_motion": "Nb 95%; stretches Nb–C symmetrically"}, {"frequency_cm-1": 258, "symmetry": "A2u", "allowed_in": "infrared", "gruneisen_parameter": 2.08, "slope_cm-1_per_GPa": 2.5, "kinetic_energy_and_motion": "Si 76%, Nb 23%; stretches Nb–Si"}, {"frequency_cm-1": 263, "symmetry": "A1g", "allowed_in": "Raman", "gruneisen_parameter": 1.97, "slope_cm-1_per_GPa": 2.5, "kinetic_energy_and_motion": "Si 94%; stretches Nb–Si"}, {"frequency_cm-1": 268, "symmetry": "Eu", "allowed_in": "infrared", "gruneisen_parameter": 1.99, "slope_cm-1_per_GPa": 2.5, "kinetic_energy_and_motion": "Si 79%, Nb 21%; stretches Nb–Si"}, {"frequency_cm-1": 302, "symmetry": "Eg", "allowed_in": "Raman", "gruneisen_parameter": 1.84, "slope_cm-1_per_GPa": 2.6, "kinetic_energy_and_motion": "Si 51%, Nb 49%; stretches Nb–Si"}, {"frequency_cm-1": 306, "symmetry": "A2g", "allowed_in": "neither Raman nor infrared", "gruneisen_parameter": 1.64, "slope_cm-1_per_GPa": 2.4, "kinetic_energy_and_motion": "Nb 86%"}, {"frequency_cm-1": 316, "symmetry": "A2u", "allowed_in": "infrared", "gruneisen_parameter": 1.79, "slope_cm-1_per_GPa": 2.7, "kinetic_energy_and_motion": "Nb 66%, Si 34%"}, {"frequency_cm-1": 353, "symmetry": "A1g", "allowed_in": "Raman", "gruneisen_parameter": 1.58, "slope_cm-1_per_GPa": 2.6, "kinetic_energy_and_motion": "Si 95%; stretches Nb–Si"}, {"frequency_cm-1": 363, "symmetry": "A2u", "allowed_in": "infrared", "gruneisen_parameter": 1.74, "slope_cm-1_per_GPa": 3.0, "kinetic_energy_and_motion": "Si 59%, Nb 40%; stretches Nb–Si"}, {"frequency_cm-1": 364, "symmetry": "Eu", "allowed_in": "infrared", "gruneisen_parameter": 1.61, "slope_cm-1_per_GPa": 2.8, "kinetic_energy_and_motion": "Si 87%; stretches Nb–Si"}, {"frequency_cm-1": 370, "symmetry": "Eg", "allowed_in": "Raman", "gruneisen_parameter": 1.58, "slope_cm-1_per_GPa": 2.8, "kinetic_energy_and_motion": "Si 84%, Nb 16%; stretches Nb–Si"}, {"frequency_cm-1": 414, "symmetry": "Eg", "allowed_in": "Raman", "gruneisen_parameter": 1.48, "slope_cm-1_per_GPa": 2.9, "kinetic_energy_and_motion": "Si 97%; stretches Nb–Si"}, {"frequency_cm-1": 423, "symmetry": "Eu", "allowed_in": "infrared", "gruneisen_parameter": 1.53, "slope_cm-1_per_GPa": 3.1, "kinetic_energy_and_motion": "Si 86%; stretches Nb–Si"}, {"frequency_cm-1": 428, "symmetry": "A1u", "allowed_in": "neither Raman nor infrared", "gruneisen_parameter": 1.44, "slope_cm-1_per_GPa": 2.9, "kinetic_energy_and_motion": "Si 96%; stretches Nb–Si"}, {"frequency_cm-1": 436, "symmetry": "A2g", "allowed_in": "neither Raman nor infrared", "gruneisen_parameter": 1.62, "slope_cm-1_per_GPa": 3.3, "kinetic_energy_and_motion": "Si 80%, Nb 20%; stretches Nb–Si"}, {"frequency_cm-1": 559, "symmetry": "A2u", "allowed_in": "infrared", "gruneisen_parameter": 1.29, "slope_cm-1_per_GPa": 3.4, "kinetic_energy_and_motion": "C 96%; stretches Nb–C antisymmetrically"}, {"frequency_cm-1": 564, "symmetry": "Eu", "allowed_in": "infrared", "gruneisen_parameter": 1.29, "slope_cm-1_per_GPa": 3.5, "kinetic_energy_and_motion": "C 96%; stretches Nb–C antisymmetrically"}], "bulk_modulus_GPa": 211, "percent_change_of_axes_for_1_percent_of_volume": {"a": 0.31, "c": 0.38}}, "structure": {"cell": {"a": 7.566, "c": 5.248}, "sites": [["Nb", "2c", "1/3", "2/3", 0], ["Nb", "2d", "1/3", "2/3", 0.5], ["Nb", "6k", 0.2415, 0, 0.2441], ["Si", "6k", 0.3998, 0, 0.7412], ["C", "1a", 0, 0, 0]], "relaxed_in": "r²SCAN", "starting_structure": "a guess, made by putting other elements into another crystal's structure, and relaxing or resizing it with learned potentials"}, "ground_state": {"method": "r²SCAN", "program": "dft", "energy_above_hull_meV_per_atom": 0, "magnetic_order": "none"}, "notes_on_the_results": {"notes": ["If it's really a metal, free electrons largely hide the infrared lines.", "A separate calculation of its harmonic spectrum, by frozen waves, found no imaginary mode at its own wavevectors."]}, "run_times": {"this_property": ["r²SCAN relaxation in a fixed cell, 5 runs (17 atoms, 490 k-points): from 16 s (4 steps) to 43 s (3 steps) on 16 vCPUs, summing to 2.6 min.", "r²SCAN DFPT Γ-point phonons with their ground state, 3 runs (17 atoms, 490 k-points): 25 to 58 min each on 16 vCPUs, summing to 2.0 h.", "Together these used 33 vCPU-hours."]}}